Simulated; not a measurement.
{"material": "amorphous Al₆₀La₃₄Ta₆ oxide", "nominal_atomic_percent": {"Al": 23.44, "La": 13.28, "O": 60.94, "Ta": 2.34}, "how_its_cells_were_made": "The learned potential PET-MAD-S 1.6 cooled 6 melts of about 98 atoms (starting temperature 3400 to 3900 K) at 74 to 85 K/ps, with its pressure corrected to DFT's, to 45% of their starting temperature, and then to 300 K in a few ps. VASP, in r²SCAN+rVV10 without spin, then relaxed each glass's atoms and volume at 0 K. Springs kept the hot anions from pairing. So fast a quench leaves more disorder than a real glass has, and the composition may really crystallise or unmix.", "cell": "Number 2 of 6. One cell's values scatter about the glass's.", "atoms_in_the_cell": {"Al": 23, "La": 13, "O": 59, "Ta": 2}, "structure": {"method": "A learned potential's quench, last relaxed in r²SCAN+rVV10 by our DFT code.", "cubic_cell_side_angstrom": 10.894, "positions_angstrom": {"Al": [[1.2, 2.88, 0.62], [2.94, 1.82, 4.81], [4.44, 10.18, 9.36], [10.69, 9.36, 8.37], [9.25, 8.49, 1.18], [7.48, 0.4, 1.66], [2.31, 5.79, 3.46], [0.37, 6.49, 7.13], [5.18, 8.4, 7.01], [5.29, 0.34, 6.4], [8.38, 2.63, 10.24], [6.25, 9.05, 0.67], [0.22, 3.68, 3.85], [5.97, 2.86, 8.03], [10.56, 4.41, 9.11], [6.34, 5.55, 6.42], [3.23, 1.66, 7.54], [10.14, 0.27, 10.76], [4.89, 4.21, 3.86], [6.58, 3.52, 1.34], [1.83, 0.28, 9.82], [9.7, 7.26, 9.81], [9.13, 5.22, 5.35]], "La": [[7.72, 10.8, 8.43], [10.13, 5.38, 1.39], [3.98, 1.11, 1.86], [2.98, 4.76, 6.82], [3.37, 5.26, 0.45], [10.8, 0.72, 2.87], [6.79, 5.95, 9.73], [10.66, 1.99, 7.03], [2.04, 9.19, 5.37], [9.24, 8.8, 4.93], [1.53, 8.39, 1.89], [7.86, 2.04, 4.9], [7.03, 6.5, 2.67]], "O": [[2.69, 7.68, 10.8], [0.38, 7.32, 8.73], [0.23, 9.54, 3.86], [0.8, 1.16, 0.18], [8.84, 0.55, 6.41], [1.41, 9.55, 9.19], [6.47, 4.11, 3.02], [6.98, 2.15, 9.31], [6.34, 1.8, 1.47], [4.45, 8.63, 5.42], [1.81, 1.35, 8.48], [3.54, 0.57, 5.97], [0.71, 4.27, 10.54], [9.75, 4.81, 3.72], [2.21, 2.59, 6.24], [9.21, 7.62, 2.75], [4.99, 4.9, 5.49], [6.23, 9.79, 6.96], [2.91, 2.94, 0.82], [8.28, 7.14, 0.24], [6.75, 8.39, 3.89], [1.5, 5.93, 1.89], [4.57, 0.53, 8.17], [5.81, 10.25, 1.97], [2.03, 7.12, 6.9], [3.22, 5.95, 8.98], [10.03, 6.63, 5.95], [8.73, 1.17, 0.34], [3.9, 8.76, 8.3], [7.53, 5.92, 5.19], [1.63, 4.54, 4.47], [8.43, 0.52, 3.15], [0.03, 9.32, 6.65], [9.03, 3.68, 6.17], [3.35, 10.79, 10.61], [5.61, 4.58, 0.32], [3.95, 5.37, 2.93], [0.57, 4.77, 7.64], [3.52, 9.59, 3.01], [9.32, 5.61, 9.37], [2.15, 1.02, 3.49], [0.31, 3.16, 2.12], [5.96, 9.66, 9.96], [6.28, 1.78, 6.66], [7.91, 9.64, 0.93], [4.23, 2.62, 3.94], [2.07, 7.41, 3.97], [10.45, 9.91, 1.05], [5.92, 6.93, 7.44], [6.61, 4.49, 7.81], [9.11, 8.65, 8.89], [10.66, 7.52, 0.4], [10.59, 2.2, 4.63], [8.15, 3.9, 0.56], [9.72, 2.87, 9.14], [10.15, 0.09, 9.02], [5.74, 0.18, 4.61], [4.2, 3.1, 8.0], [5.69, 7.45, 1.02]], "Ta": [[5.24, 9.49, 3.82], [2.4, 7.65, 8.97]]}}, "density": {"method": "The volume that VASP's r²SCAN+rVV10 gave after the learned potential's quench.", "known_error": "It was 4% from the measured density (root mean square) in 45 oxide glasses and dense films.", "g_per_cm3": 4.79}, "thermal_conductivity": {"method": "Calculated by the harmonic theory of Allen and Feldman, in r²SCAN+rVV10 without spin, by our plane-wave PAW DFT code. That relaxed the cell's atoms again at its volume, to 0.003 eV/Å, and found its force constants by perturbation theory, at 500 eV and Γ. They were interpolated to 4×4×4 wavevectors, with the long-ranged forces of the Born charges. A mode's diffusivity sums its couplings to the others by the heat flux, and we gave that sum's delta function a Gaussian's standard deviation of 1.2 meV, which is four spacings of the lower half of the modes. The modes have Bose–Einstein statistics, and the structure is frozen at every temperature. Anharmonicity, the long free paths of sound waves, any electrons' heat and a film's interfaces are left out.", "known_error": "It usually reads low, and it failed its check on films. For about 55 bulk oxide glasses at room temperature, it gave a median 0.8 of the measured value, and 0.65 to 1.1 for eight in ten. About a quarter of those were measured as diffusivities, which we multiplied by our own heat capacities. For 19 oxide and nitride films the median was 0.8 too, but that range was 0.5 to 1.6, and it predicted the changes between one laboratory's films no better than assuming none. In–Zn and In–Ga–Zn oxides read 0.45 to 0.75, and no oxide of Hf or Zr could be checked. Other temperatures are nearly unchecked, and the cold values can be much lower still, as Si₃N₄'s was at 100 K.", "at_300_k_w_per_m_k": 0.826, "along_x_y_and_z_at_300_k_w_per_m_k": [0.79, 0.891, 0.797], "by_temperature_w_per_m_k": {"100 K": 0.388, "150 K": 0.553, "200 K": 0.675, "250 K": 0.763, "300 K": 0.826, "400 K": 0.907, "500 K": 0.953, "600 K": 0.981}}, "dielectric_response": {"method": "Perturbation theory in r²SCAN+rVV10 by our DFT code, on a shifted 2×2×2 mesh, with the ions' part from the harmonic modes at Γ. One soft mode can dominate that part in a cell.", "known_error": "These weren't themselves checked against measurements. In 356 oxide cells both constants were a median 2% above those of a method in VASP, whose static constant erred by about 25% against measured oxides. That one was 1.6 to 1.8 times too high for five of nine films with much La or Zr, and only 0.4 to 0.6 of the four highest measured constants, those of Nb₂O₅, SrTa₂O₆, LaLuO₃ and a bismuth borate.", "electronic_dielectric_constant": 3.41, "static_dielectric_constant": 13.9, "mean_born_charges_e": {"Al": 2.71, "La": 4.01, "O": -2.12, "Ta": 5.15}}, "run_times": ["r²SCAN+rVV10 relaxation, perturbation theory with a field and Allen–Feldman sums in our DFT code (97 atoms): 433 s on 16 vCPUs (AMD EPYC)."]}